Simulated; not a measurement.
{"formula": "Mn2RuRh9", "space_group": "P4/mmm", "property": "magnetocrystalline anisotropy and orbital moments", "method": {"name": "r²SCAN with spin–orbit coupling, in the projected form, by second variation, summed by tetrahedra", "program": "dft", "known_error": "On 20 ferromagnetic metals in our tests, given their measured structures and orders, it had the measured easy direction for 16 and the anisotropy constant within a factor of two for 10, but another order can reverse its sign. r²SCAN has no unique form for spins that can tilt. On 60 random magnets with small cells, in the DFT code but with smearing, older PAW data and coarser k-meshes, the spin–orbit part in its multicollinear form, which we trust less, differed from the projected form's by a median of 21%, and had the other sign for 6. In the projected form, second variation came within 10% of self-consistent runs for 56 of the 58 of those that had both."}, "notes": ["The anisotropy is for 0 K, and includes the dipolar energy. We haven't tested the orbital moments against measurements.", "An element's sites are numbered as they come in the structure.", "The remaining notes are on the crystal's structure and ground state.", "r²SCAN can give a metal moments that are too large, or that the real one lacks, and can choose the wrong order."], "structure": {"cell": {"a": 3.791, "c": 11.444}, "sites": [["Mn", "2g", 0, 0, 0.3349], ["Ru", "1a", 0, 0, 0], ["Rh", "1c", 0.5, 0.5, 0], ["Rh", "2e", 0, 0.5, 0.5], ["Rh", "2h", 0.5, 0.5, 0.3323], ["Rh", "4i", 0, 0.5, 0.1637]], "relaxed_in": "r²SCAN", "starting_structure": "a calculated one from the Alexandria database"}, "values": {"anisotropy_constant_MJ_per_m3": -0.65, "anisotropy_energy_meV_per_magnetic_atom": -0.33, "easy_plane_at_right_angles_to": "c", "direction_is_clear_of_the_k_point_error": true, "orbital_moments_μB": {"spins along c": {"Mn": 0.021, "Rh4": 0.011}, "spins along a": {"Mn": 0.027, "Rh4": 0.016}}}, "ground_state": {"method": "r²SCAN", "program": "dft", "energy_above_hull_meV_per_atom": 14, "magnetic_order": "antiferromagnetic"}, "notes_on_the_results": {"notes": ["In the calculated order, spins are opposed in 1/5 of the Mn–Mn pairs at 3.79 Å and in half at 5.36 Å. The real crystal's pattern can be another.", "Spin–orbit coupling is added to the collinear state by second variation. In r²SCAN the spin moments within atomic spheres are Mn ±3.74, Rh4 ±0.09 μB.", "The spins lie in the plane at right angles to c. Along c they cost 0.335 meV per magnetic atom more, so K = −0.65 MJ/m³, to within about 0.09 from the k-points and how they are summed.", "In meV per magnetic atom, the energy along a less that along c is made of −0.231 from spin–orbit coupling in second variation with smearing, −0.009 from removing the smearing and −0.094 from the dipolar fields between the atoms (without a sample's shape). Half the change in each element's spin–orbit energy is Mn +0.042, Ru +0.055, Rh −0.308. That splits what two elements cause together equally between them, and would add up to the first part if second order were exact.", "Orbital moments are means over a site's atoms, projected on orthogonalised (Löwdin) atomic orbitals, in second variation, and positive where parallel to the atom's spin.", "The dipolar part is summed over the spin density of the run without spin–orbit coupling. It leaves out each atom's field on itself, taking an atom to be all the points that lie nearest to it.", "In its projected form, r²SCAN sees the spin density only along the direction that is being tested, so a tilt of the spins away from that direction has no exchange field.", "The finest k-mesh has 7,776 points. The directions' energies are summed on it by tetrahedra, which have no smearing but converge more slowly with the k-mesh. The density, the spin and orbital moments and the elements' shares have a Gaussian smearing of 0.1 eV. The PAW data and the cutoff, of 528 eV, are the defaults of the DFT code."]}, "run_times": {"this_property": ["r²SCAN single point (12 atoms, 288 k-points, spin-polarised): 55 s on 8 vCPUs (Intel Xeon).", "NumPy and SciPy, dipolar sum over the spin density: 9 s on 8 vCPUs (Intel Xeon).", "r²SCAN single point with force-theorem magnetic anisotropy, continued from the converged state, 2 runs (12 atoms, 288 k-points, spin-polarised): 9.2 min (2,304-point k-mesh for the non-self-consistent bands) and 22 min (7,776-point k-mesh for the non-self-consistent bands) on 8 vCPUs (Intel Xeon).", "Together these used 4.3 vCPU-hours."]}}